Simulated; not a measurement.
{"fragment": "cyclo[C(C(CH)(CH2))CH(O)CHC(C)CHCH]", "formula": "C10H7O", "face": "Ru(0001)", "about": "Part of a network of reactions for the thermal atomic layer deposition of Ru on itself. The slab was cut from the crystal at rev-vdW-DF2's lattice (a = 2.711, c = 4.276 Å), and is 6.4 Å thick, with its lowest 50% of atoms held. In rev-vdW-DF2's tests of this slab with Cl, CO and an adatom, a finer k-mesh than the energies' moved an energy of adsorption by up to 0.01 eV (0.5%), a wider cell (where the site was the same) by 0.01 eV (0.6%), and more held layers by 0.07 eV (3.3%), where the percentages are of those energies' mean size.", "method": "Plane-wave PAW DFT. rev-vdW-DF2 made the structures and vibrations, from starts that learned potentials proposed, and r²SCAN+rVV10, optB88-vdW and RPBE are single points on those structures. optB88-vdW is close kin to rev-vdW-DF2, so their agreement shows little, and RPBE has no dispersion, so it binds large fragments too weakly. A star marks what is adsorbed. Each fragment is alone in its cell on a clean face, where a film that grows is crowded and rough. Energies are electronic, with no zero-point energy unless they say so. The slab is Ru100, with its lowest 50 atoms held, in a cell of 1.59 nm² by 22.5 Å, with a dipole correction. Its k-mesh is 2×2 shifted for structures and 3×3 shifted for energies, which are extrapolated from a Gaussian smearing of 0.2 eV. Each energy had a search for lower electronic states. rev-vdW-DF2's also tested for a magnet, and the other methods have spin only where it found one. Free molecules and solids were relaxed in rev-vdW-DF2 too, in cells and meshes of their own, and each method has one cutoff for them and the slab. Atoms count as bonded within 1.22 times the sum of their covalent radii plus 0.1 Å, and hollows of different stacking aren't told apart. Wavenumbers are with the slab held still, so by the reduced mass the stretch of a bond to one of its atoms is too low, by up to about half where that atom is much the lighter.", "search": "The learned potential PET-MAD relaxed 112 starts, which were made by docking it at random sites. It then tried 96 changes to the lowest. Another learned potential relaxed 144 more starts. DFT relaxed 4 of the proposed structures.", "known_errors": ["Against 9 binding energies of H, O and small molecules on Ru, Rh and Ir, derived from measurements, the mean absolute error was 0.33 eV (29% of the mean size) in rev-vdW-DF2, 0.49 (43%) in r²SCAN+rVV10, 0.33 (29%) in optB88-vdW and 0.29 (25%) in RPBE. In rev-vdW-DF2, all of them were too strong. RPBE's error is mostly that of NH₃ and two alkanes, which it binds too weakly or not at all. In rev-vdW-DF2, 7 differences between them of over 0.2 eV (0.61 on average) were 25% off, and 100% had the right sign. So rev-vdW-DF2 missed our pass mark (0.2 eV and 25%, with differences under 50% off and 85% right in sign). Trends between faces are barely tested. No measured case had a halogen, a precursor or a large ligand, or was on Mo or a compound.", "A random 75 early fragments were searched again, about three times as hard and from another seed. In rev-vdW-DF2 that found a state over 0.1 eV lower (3% of a mean formation energy) in 6 of them, by at most 0.8 eV. The larger ones among them had had about 50 to 65 starts on PET-MAD, where later ones have 112."], "first_starts_that_became_something_else_on_PET-MAD": {"cyclo[C(C(CH)(CH2))C(O)CHC(C)CHCH]* + H*": 18, "[C][C]1[CH][CH][C]([C]([CH])[CH2])[CH]2[O][CH]12*": 4, "cyclo[C(C(CH)(CH2))CH(CHO)C(C)CHCH]*": 4, "cyclo[C(C)CHCH(O)CCHCH]* + CH2CCH*": 3, "others": 35}, "formation_energy_eV": {"reaction": "10 CH4(g) + H2O(g) → cyclo[C(C(CH)(CH2))CH(O)CHC(C)CHCH]* + 17.5 H2(g)", "rev-vdW-DF2": 9.31, "r²SCAN+rVV10": 10.45, "optB88-vdW": 9.56, "RPBE": 13.64, "range": "4.33 eV, 40% of their mean size (1.14 eV without RPBE)", "signs": "agree"}, "in_rev-vdW-DF2": {"bonded": "C to 3 Ru; C to 1 Ru (×7); C to 2 Ru; O to 1 Ru", "bonds_to_the_slab_Å": {"C1–Ru(s)": [2.02, 2.02, 2.1], "C2–Ru(s)": [2.16], "C3–Ru(s)": [2.26], "C5–Ru(s)": [2.35], "C7–Ru(s)": [2.14], "C8–Ru(s)": [2.25], "C9–Ru(s)": [2.04, 2.16], "C11–Ru(s)": [2.27], "O16–Ru(s)": [2.05], "C17–Ru(s)": [2.25]}, "own_bonds_Å": {"C1–C2": 1.46, "C2–C3": 1.48, "C3–C5": 1.41, "C5–C7": 1.48, "C7–C8": 1.48, "C8–C9": 1.48, "C8–C11": 1.44, "C7–C14": 1.54, "C14–O16": 1.44, "C2–C17": 1.43, "C14–C17": 1.53}, "bader_charge_e": -1.7, "bader_charges_e": {"C1": -0.51, "C2": -0.05, "C3": -0.11, "C5": -0.1, "C7": -0.12, "C8": -0.06, "C9": -0.38, "C11": -0.16, "C14": 0.51, "O16": -0.96, "C17": -0.12}, "work_function_eV": {"clean": 5.29, "with_it": 4.67}, "d_band_centre_of_the_bonded_atoms_when_clean_eV": -1.46, "largest_move_of_a_slab_atom_Å": 0.21, "wavenumbers_cm-1": "102 157 198 234 303 306 322 358 372 402 413 444 463 484 492 526 545 574 587 602 624 682 700 705 744 778 832 846 894 903 920 935 967 1026 1045 1073 1147 1170 1208 1226 1233 1241 1294 1342 1352 1409 1415 2826 2905 3003 3032 3065 3076 3089", "poses_and_their_eV_above_it_on_the_structures_mesh": [["C to 3 Ru; C to 1 Ru (×7); C to 2 Ru; O to 1 Ru", 0.0], ["C to 3 Ru (×2); C to 1 Ru (×7); O to 1 Ru", 0.12], ["C to 3 Ru; C to 1 Ru (×7); C to 2 Ru; O to 1 Ru", 0.23]], "structure_Å": "C1 0.00 0.00 1.28; C2 1.22 -0.17 2.06; C3 2.11 1.00 2.23; H4 1.70 1.91 2.68; C5 3.51 0.78 2.21; H6 4.15 1.57 2.61; C7 4.11 -0.56 2.04; C8 5.58 -0.56 2.07; C9 6.32 0.65 1.65; H10 7.09 1.03 2.35; C11 6.43 -1.70 2.30; H12 5.98 -2.67 2.52; H13 7.40 -1.52 2.77; C14 3.25 -1.74 2.51; H15 3.38 -1.91 3.61; O16 3.60 -2.99 1.88; C17 1.78 -1.48 2.20; H18 1.11 -2.31 2.45; Ru(s) -1.39 -0.89 0.11; Ru(s) 1.43 -0.92 0.05; Ru(s) -0.01 1.59 0.05; Ru(s) 2.74 1.50 0.11; Ru(s) 4.09 -0.81 -0.09; Ru(s) 6.79 -0.89 0.21; Ru(s) 5.49 1.57 0.04; Ru(s) 2.78 -3.22 0.02"}, "run_times": ["a search for a fragment's poses with the learned potential PET-MAD (118 atoms): 1,109 s on 16 vCPUs (AMD EPYC).", "relaxations with a learned potential, and not DFT (118 atoms): 27 s on one shared H100.", "rev-vdW-DF2 relaxation of a slab, 5 runs (100 to 118 atoms): 82 to 449 s each on 16 vCPUs (AMD EPYC).", "rev-vdW-DF2 single point on a slab, with a search for lower electronic states, 3 runs (100 to 118 atoms): 38 to 1,189 s each on 16 vCPUs (AMD EPYC).", "r²SCAN+rVV10 single point on a slab, with a search for lower electronic states, 2 runs (100 to 118 atoms): 295 to 462 s each on 16 vCPUs (AMD EPYC).", "optB88-vdW single point on a slab, with a search for lower electronic states, 2 runs (100 to 118 atoms): 97 to 184 s each on 16 vCPUs (AMD EPYC).", "RPBE single point on a slab, with a search for lower electronic states, 2 runs (100 to 118 atoms): 71 to 124 s each on 16 vCPUs (AMD EPYC).", "rev-vdW-DF2 force constants of an adsorbate by finite differences in the DFT code, 3 runs (118 atoms): 1,537 to 1,725 s each on 16 vCPUs (AMD EPYC)."]}